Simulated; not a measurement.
{"molecule": "TaF3Cl2", "what": "How dichlorotrifluorotantalum ionises, takes up an electron and breaks into ions, in the gas", "formula": "Cl2F3Ta", "about": "Each species is calculated as one molecule in vacuum, in its lowest form found. Molecules are chosen to fill series, and some have never been made.", "series": ["The ions of MF3Cl2, in the gas", "The ions of TaFₙCl2, in the gas", "The ions of TaF₅₋ₙClₙ, in the gas", "The ions of TaF3Clₙ, in the gas", "Ions by the loss of F from MF3Cl2, in the gas", "Ions by the loss of F from TaFₙCl2, in the gas", "Ions by the loss of F from TaF₅₋ₙClₙ, in the gas", "Ions by the loss of F from TaF3Clₙ, in the gas", "Ions by the loss of Cl from MF3Cl2, in the gas", "Ions by the loss of Cl from TaFₙCl2, in the gas", "Ions by the loss of Cl from TaF₅₋ₙClₙ, in the gas"], "method": {"program": "PySCF 2.15.1, with density fitting. Our own code converges most of its orbitals, by direct minimisation, moves the atoms, and does some of its sums in a faster order.", "structures": "Relaxed in ωB97X-D3(BJ) and def2-TZVP (def2-SVP on C and H past 12 atoms), with core potentials beyond Kr, and with diffuse s and p functions for an anion. Differences of its forces gave the harmonic vibrations. Hirshfeld's charges and spins rest on spherical, spin-restricted Hartree–Fock atoms in their ground configurations, with fractional fillings.", "search": "A neutral's shapes, conformers and spins were searched with the learned potential OrbMol-v2, and then with DFT. Each ion was relaxed in its likely spins, first in def2-SVP, from the neutral's structure, from forms that the potential proposed and, with up to 8 atoms, from stretched and bent ones. It's the lowest form that any start reached, even if its bonds changed. Other isomers weren't searched for, and may lie lower.", "energies": "Differences of single points on those structures, with all electrons and scalar relativity (X2C), in x2c-TZVPPall with diffuse s, p and d functions (on H, x2c-TZVPall with a diffuse s). Each electronic state is the lowest found in ωB97X-D3(BJ), and the other methods start from it. Open shells are unrestricted, and so is a singlet where that was found to lower it. The main method is ωB97M-V, whose VV10 term is added after convergence, and B2GP-PLYP is a double hybrid. Each species has the spin that is lowest in ωB97M-V, unless all three other functionals put another lower. PBE0, and r²SCAN more so, tend to spread a hole or an extra electron too widely, which makes such ions too stable. An anion counts only if it holds its electron, in ωB97M-V and at its own structure, since the energy of one that doesn't depends on the basis.", "CCSD(T)": "On BHandHLYP's determinant of the same state, in x2c-QZVPPall with diffuse s to f functions (on H, x2c-TZVPPall with diffuse s and p). The empty orbitals are cut to the natural ones with fillings over about 10⁻⁴, and MP2 adds the rest. The valence is correlated, with the outer core of groups 1 to 12 and the filled d shell of groups 13 and 14. It isn't extrapolated to a complete basis.", "shared_terms": "Every method's value includes the same spin–orbit shift, from two-component X2C with Boettger's screening, in a split-valence basis, with 30% exact and 70% non-collinear Slater exchange, whose spin part is scaled where a transition metal's spin would otherwise change. In tests that scaling itself lowered a state by up to 0.14 eV (2% of an ionisation energy), and which states had it isn't recorded. The shift can also miss much of a degenerate level's lowering, which matters most in small radicals of heavy metals. Adiabatic values and thresholds are for 0 K, with the same unscaled zero-point energies. Vertical ones have none. An affinity is positive where the anion lies below the neutral.", "neutrals_whose_search_was_refined_in_PBE0-D3(BJ)_in_dft": ["TaF3Cl2", "TaF2Cl2", "TaF3Cl"]}, "checks_against_measurements": ["On 24 measured vertical ionisation energies of transition metals' compounds (d⁰ and d¹⁰ halides and oxides, metallocenes and two carbonyls), ωB97M-V is off by a mean of 0.22 eV (2.3%), which passes the limit of 5% that was set beforehand, as do its trends. It had no case like this one, so this counts as unchecked.", "On 23 measured adiabatic ionisation energies of transition metals' compounds (small oxides, carbonyls, Cp compounds and three monofluorides), ωB97M-V is off by a mean of 0.22 eV (2.9%), which passes the limit of 5% that was set beforehand, as do its trends. It had no case like this one, so this counts as unchecked.", "On 36 measured adiabatic electron affinities of transition metals' compounds (mostly oxides and carbonyls, with only two halides), ωB97M-V is off by a mean of 0.20 eV (9.8%), which passes the limit of 12% that was set beforehand, as do its trends. It had no case like this one, so this counts as unchecked.", "On 14 measured vertical detachment energies (two thirds of them of metal halides' closed-shell anions), ωB97M-V is off by a mean of 0.13 eV (2.7%), but that is too few to judge. It gave no value for 1 more. Its mean signed error is -2.0%, and its largest is 0.22 eV. Its differences between related molecules are 17% off, and 5 of the 5 that are clearly not zero have the right sign. The other methods' mean errors are PBE0-D3(BJ) 11.1% on 14, r²SCAN-D4 15.0% on 14, B2GP-PLYP-D3(BJ) 5.4% on 14, CCSD(T) 1.2% on 14.", "On 16 measured thresholds of dissociative ionisation (of halomethanes, three hydrides and three carbonyls), ωB97M-V is off by a mean of 0.25 eV (2.1%), which passes the limit of 3% that was set beforehand, as do its trends. It had no case like this one, so this counts as unchecked.", "Vertical affinities and the other thresholds have no check of their own."], "check_of_the_search": "120 of these molecules, of up to 25 atoms, were drawn at random and calculated again from other starts, with twice the search. Of 63 main-group ones, 59 kept their ionisation energies and adiabatic affinity within 0.05 eV (about 0.5% of an ionisation energy), and in 1 a value changed by over 0.2 eV or only one search found the ion. Of 57 with a transition metal, 54 kept their ionisation energies and adiabatic affinity within 0.05 eV (about 0.5% of an ionisation energy), and in none a value changed by over 0.2 eV or only one search found the ion.", "check_in_a_second_code": "Psi4 1.11 repeated ωB97M-V's single points for 56 small molecules drawn at random, from its own first guess and with no search for the electronic state. Of 99 adiabatic ionisation energies and affinities, 88 agree within 0.02 eV (about 0.2% of an ionisation energy, or 1% of an affinity), and 9 differ by over 0.1 eV. In 8 of those Psi4's total energies are the higher, as they would be if it stopped in a higher state. The median difference is 0.3 meV. ", "ionisation": {"vertical_ionisation_energy": {"eV": {"ωB97M-V": 12.7, "PBE0-D3(BJ)": 12.29, "r²SCAN-D4": 11.96, "B2GP-PLYP-D3(BJ)": 12.66, "CCSD(T)": 12.73}, "agreement": "They agree on its sign, and span 0.77 eV (6% of ωB97M-V's).", "of_which_eV": {"spin–orbit": -0.01}}, "adiabatic_ionisation_energy": {"eV": {"ωB97M-V": 10.95, "PBE0-D3(BJ)": 10.78, "r²SCAN-D4": 10.75, "B2GP-PLYP-D3(BJ)": 10.96, "CCSD(T)": 11.04}, "agreement": "They agree on its sign, and span 0.29 eV (3% of ωB97M-V's).", "of_which_eV": {"zero-point": 0.0, "spin–orbit": -0.03}}, "the_ion's_relaxation_from_the_neutral's_structure_in_ωB97M-V_eV": -1.72, "the_orbital_that_is_emptied_in_ωB97M-V": {"percent_on": {"Cl 3p": 85, "F 2p": 13}, "rms_radius_Å": 1.5, "without_that_electron_it_is_a": "doublet"}}, "attachment": {"vertical_electron_affinity": {"eV": {"ωB97M-V": 1.28, "PBE0-D3(BJ)": 1.17, "r²SCAN-D4": 0.96, "B2GP-PLYP-D3(BJ)": 1.1, "CCSD(T)": 1.16}, "agreement": "They agree on its sign, and span 0.32 eV (25% of ωB97M-V's).", "of_which_eV": {"spin–orbit": 0.1}}, "adiabatic_electron_affinity": {"eV": {"ωB97M-V": 2.05, "PBE0-D3(BJ)": 1.87, "r²SCAN-D4": 1.69, "B2GP-PLYP-D3(BJ)": 1.86, "CCSD(T)": 1.95}, "agreement": "They agree on its sign, and span 0.36 eV (18% of ωB97M-V's).", "of_which_eV": {"zero-point": 0.04, "spin–orbit": 0.04}}, "anion's_vertical_detachment_energy": {"eV": {"ωB97M-V": 2.69, "PBE0-D3(BJ)": 2.51, "r²SCAN-D4": 2.28, "B2GP-PLYP-D3(BJ)": 2.47, "CCSD(T)": 2.54}, "agreement": "They agree on its sign, and span 0.41 eV (15% of ωB97M-V's).", "of_which_eV": {"spin–orbit": 0.06}}, "the_ion's_relaxation_from_the_neutral's_structure_in_ωB97M-V_eV": -0.78, "the_extra_electron's_orbital_in_the_relaxed_anion_in_ωB97M-V": {"percent_on": {"Ta 5d": 68, "Cl 3p": 15, "F 2p": 8, "beyond the free atoms' filled and partly filled shells": 9}, "rms_radius_Å": 1.6, "without_that_electron_it_is_a": "singlet"}}, "breaking": {"a_threshold_is": "The least energy that an electron has to bring, for two parts at rest in their lowest forms. An ion can appear later than that, since no barrier or rate of breaking is calculated, and attachment happens only at the molecule's resonances, which aren't calculated either. A negative threshold means that the step gives out energy. To break a bond into neutrals or an ion pair, an electron usually has to excite the molecule first, which can take several eV more than the energy given. Only the breaks that are listed were calculated, and another, such as one within a ligand or the loss of H2 or HX, may need less.", "breaks": [{"parts": [{"species": "TaF2Cl2", "name": "dichlorodifluorotantalum", "spins": {"TaF2Cl2": "doublet", "TaF2Cl2⁺": "singlet", "TaF2Cl2⁻": "singlet"}, "in_ωB97M-V_eV": {"adiabatic ionisation energy": 7.45, "adiabatic electron affinity": 2.02}}, {"species": "F", "name": "fluorine atom", "spins": {"F": "doublet", "F⁺": "triplet", "F⁻": "singlet"}, "in_ωB97M-V_eV": {"adiabatic ionisation energy": 17.43, "adiabatic electron affinity": 3.34}}], "thresholds": [{"bond dissociation energy at 0 K": "TaF3Cl2 → TaF2Cl2 + F", "eV": {"ωB97M-V": 5.65, "PBE0-D3(BJ)": 5.59, "r²SCAN-D4": 5.85, "B2GP-PLYP-D3(BJ)": 5.75, "CCSD(T)": 5.73}, "agreement": "They agree on its sign, and span 0.26 eV (5% of ωB97M-V's).", "of_which_eV": {"zero-point": -0.08, "spin–orbit": -0.02}}, {"dissociative ionisation": "e⁻ + TaF3Cl2 → TaF2Cl2⁺ + F + 2 e⁻", "eV": {"ωB97M-V": 13.1, "PBE0-D3(BJ)": 12.95, "r²SCAN-D4": 13.11, "B2GP-PLYP-D3(BJ)": 13.05, "CCSD(T)": 13.1}, "agreement": "They agree on its sign, and span 0.16 eV (1% of ωB97M-V's).", "of_which_eV": {"zero-point": -0.05, "spin–orbit": -0.02}, "dissociation_energy_of_TaF3Cl2⁺_into_these_in_ωB97M-V_eV": 2.15}, {"dissociative ionisation": "e⁻ + TaF3Cl2 → TaF2Cl2 + F⁺ + 2 e⁻", "eV": {"ωB97M-V": 23.08, "PBE0-D3(BJ)": 23.02, "r²SCAN-D4": 23.37, "B2GP-PLYP-D3(BJ)": 23.12, "CCSD(T)": 23.06}, "agreement": "They agree on its sign, and span 0.35 eV (2% of ωB97M-V's).", "of_which_eV": {"zero-point": -0.08, "spin–orbit": -0.02}, "dissociation_energy_of_TaF3Cl2⁺_into_these_in_ωB97M-V_eV": 12.13}, {"dissociative attachment": "e⁻ + TaF3Cl2 → TaF2Cl2⁻ + F", "eV": {"ωB97M-V": 3.63, "PBE0-D3(BJ)": 3.8, "r²SCAN-D4": 4.05, "B2GP-PLYP-D3(BJ)": 3.79, "CCSD(T)": 3.63}, "agreement": "They agree on its sign, and span 0.42 eV (12% of ωB97M-V's).", "of_which_eV": {"zero-point": -0.1, "spin–orbit": -0.05}, "dissociation_energy_of_TaF3Cl2⁻_into_these_in_ωB97M-V_eV": 5.68}, {"dissociative attachment": "e⁻ + TaF3Cl2 → TaF2Cl2 + F⁻", "eV": {"ωB97M-V": 2.32, "PBE0-D3(BJ)": 2.37, "r²SCAN-D4": 2.56, "B2GP-PLYP-D3(BJ)": 2.4, "CCSD(T)": 2.39}, "agreement": "They agree on its sign, and span 0.24 eV (10% of ωB97M-V's).", "of_which_eV": {"zero-point": -0.08, "spin–orbit": -0.01}, "dissociation_energy_of_TaF3Cl2⁻_into_these_in_ωB97M-V_eV": 4.37}, {"ion pair": "e⁻ + TaF3Cl2 → TaF2Cl2⁺ + F⁻ + e⁻", "eV": {"ωB97M-V": 9.77, "PBE0-D3(BJ)": 9.73, "r²SCAN-D4": 9.82, "B2GP-PLYP-D3(BJ)": 9.69, "CCSD(T)": 9.76}, "agreement": "They agree on its sign, and span 0.13 eV (1% of ωB97M-V's).", "of_which_eV": {"zero-point": -0.05, "spin–orbit": -0.02}}]}, {"parts": [{"species": "TaF3Cl", "name": "chlorotrifluorotantalum", "spins": {"TaF3Cl": "doublet", "TaF3Cl⁺": "singlet", "TaF3Cl⁻": "singlet"}, "in_ωB97M-V_eV": {"adiabatic ionisation energy": 7.54, "adiabatic electron affinity": 2.0}}, {"species": "Cl", "name": "chlorine atom", "spins": {"Cl": "doublet", "Cl⁺": "triplet", "Cl⁻": "singlet"}, "in_ωB97M-V_eV": {"adiabatic ionisation energy": 12.99, "adiabatic electron affinity": 3.59}}], "thresholds": [{"bond dissociation energy at 0 K": "TaF3Cl2 → TaF3Cl + Cl", "eV": {"ωB97M-V": 4.12, "PBE0-D3(BJ)": 4.15, "r²SCAN-D4": 4.29, "B2GP-PLYP-D3(BJ)": 4.22, "CCSD(T)": 4.15}, "agreement": "They agree on its sign, and span 0.17 eV (4% of ωB97M-V's).", "of_which_eV": {"zero-point": -0.06, "spin–orbit": -0.06}}, {"dissociative ionisation": "e⁻ + TaF3Cl2 → TaF3Cl⁺ + Cl + 2 e⁻", "eV": {"ωB97M-V": 11.66, "PBE0-D3(BJ)": 11.62, "r²SCAN-D4": 11.69, "B2GP-PLYP-D3(BJ)": 11.66, "CCSD(T)": 11.64}, "agreement": "They agree on its sign, and span 0.07 eV (1% of ωB97M-V's).", "of_which_eV": {"zero-point": -0.02, "spin–orbit": -0.08}, "dissociation_energy_of_TaF3Cl2⁺_into_these_in_ωB97M-V_eV": 0.7}, {"dissociative ionisation": "e⁻ + TaF3Cl2 → TaF3Cl + Cl⁺ + 2 e⁻", "eV": {"ωB97M-V": 17.1, "PBE0-D3(BJ)": 17.12, "r²SCAN-D4": 17.32, "B2GP-PLYP-D3(BJ)": 17.11, "CCSD(T)": 17.05}, "agreement": "They agree on its sign, and span 0.27 eV (2% of ωB97M-V's).", "of_which_eV": {"zero-point": -0.06, "spin–orbit": -0.04}, "dissociation_energy_of_TaF3Cl2⁺_into_these_in_ωB97M-V_eV": 6.15}, {"dissociative attachment": "e⁻ + TaF3Cl2 → TaF3Cl⁻ + Cl", "eV": {"ωB97M-V": 2.11, "PBE0-D3(BJ)": 2.39, "r²SCAN-D4": 2.6, "B2GP-PLYP-D3(BJ)": 2.26, "CCSD(T)": 2.06}, "agreement": "They agree on its sign, and span 0.54 eV (26% of ωB97M-V's).", "of_which_eV": {"zero-point": -0.08, "spin–orbit": -0.07}, "dissociation_energy_of_TaF3Cl2⁻_into_these_in_ωB97M-V_eV": 4.17}, {"dissociative attachment": "e⁻ + TaF3Cl2 → TaF3Cl + Cl⁻", "eV": {"ωB97M-V": 0.53, "PBE0-D3(BJ)": 0.63, "r²SCAN-D4": 0.72, "B2GP-PLYP-D3(BJ)": 0.71, "CCSD(T)": 0.63}, "agreement": "They agree on its sign, and span 0.19 eV (36% of ωB97M-V's).", "of_which_eV": {"zero-point": -0.06, "spin–orbit": -0.02}, "dissociation_energy_of_TaF3Cl2⁻_into_these_in_ωB97M-V_eV": 2.58}, {"ion pair": "e⁻ + TaF3Cl2 → TaF3Cl⁺ + Cl⁻ + e⁻", "eV": {"ωB97M-V": 8.07, "PBE0-D3(BJ)": 8.1, "r²SCAN-D4": 8.12, "B2GP-PLYP-D3(BJ)": 8.15, "CCSD(T)": 8.12}, "agreement": "They agree on its sign, and span 0.08 eV (1% of ωB97M-V's).", "of_which_eV": {"zero-point": -0.02, "spin–orbit": -0.04}}]}], "notes": ["In ωB97M-V the lowest dissociative ionisation here is e⁻ + TaF3Cl2 → TaF3Cl⁺ + Cl + 2 e⁻, at 11.66 eV. It's the lowest in the other methods too.", "In ωB97M-V the lowest dissociative attachment here is e⁻ + TaF3Cl2 → TaF3Cl + Cl⁻, at 0.53 eV. It's the lowest in the other methods too."]}, "structures": [{"species": "TaF3Cl2", "spin": "singlet", "in_ωB97X-D3(BJ)": {"parts": [{"part": "Ta", "count": 1, "Hirshfeld_charge_e": 0.83}, {"part": "F", "count": 2, "distances_Å": {"Ta–F": 1.877}, "Hirshfeld_charge_e": -0.22}, {"part": "F", "count": 1, "distances_Å": {"Ta–F": 1.85}, "Hirshfeld_charge_e": -0.19}, {"part": "Cl", "count": 2, "distances_Å": {"Ta–Cl": 2.27}, "Hirshfeld_charge_e": -0.1}], "angles_degrees": {"Cl–Ta–Cl": [117], "Cl–Ta–F": [91, 121], "F–Ta–F": [88, 175]}, "zero_point_energy_eV": 0.255, "harmonic_wavenumbers_cm⁻¹": "84 85 174 184 193 218 291 415 430 660 664 718", "atoms_Å": "Ta 0.000 0.000 0.000; F 1.235 1.409 0.108; F 0.961 -0.845 1.335; F -1.157 -1.478 -0.001; Cl 0.485 -0.321 -2.195; Cl -1.716 1.405 0.484"}}, {"species": "TaF3Cl2⁺", "spin": "doublet", "⟨S²⟩_in_ωB97M-V": 0.76, "starts_relaxed": {"by the learned potential": 21, "by DFT": 9}, "in_ωB97X-D3(BJ)": {"parts": [{"part": "Ta", "count": 1, "Hirshfeld_charge_e": 1.05, "Hirshfeld_spin": 0.0}, {"part": "F", "count": 2, "distances_Å": {"Ta–F": 1.808}, "Hirshfeld_charge_e": -0.11, "Hirshfeld_spin": 0.0}, {"part": "F", "count": 1, "distances_Å": {"Ta–F": 1.821}, "Hirshfeld_charge_e": -0.13, "Hirshfeld_spin": 0.0}, {"part": "Cl", "count": 1, "distances_Å": {"Ta–Cl": 2.413}, "Hirshfeld_charge_e": 0.14, "Hirshfeld_spin": 0.52}, {"part": "Cl", "count": 1, "distances_Å": {"Ta–Cl": 2.364}, "Hirshfeld_charge_e": 0.15, "Hirshfeld_spin": 0.48}], "angles_degrees": {"Cl–Ta–Cl": [65], "Cl–Ta–F": [88, 94, 95, 121, 124, 152], "F–Ta–F": [100, 101, 112]}, "zero_point_energy_eV": 0.258, "harmonic_wavenumbers_cm⁻¹": "28 124 146 184 215 218 250 281 404 751 776 786", "atoms_Å": "Ta 0.000 0.000 0.000; F 1.532 0.941 -0.188; F -0.142 -0.087 1.813; F 0.225 -1.752 -0.393; Cl -0.860 0.549 -2.187; Cl -2.101 1.083 -0.014"}}, {"species": "TaF3Cl2⁻", "spin": "doublet", "⟨S²⟩_in_ωB97M-V": 0.75, "starts_relaxed": {"by the learned potential": 21, "by DFT": 10}, "in_ωB97X-D3(BJ)": {"parts": [{"part": "Ta", "count": 1, "Hirshfeld_charge_e": 0.58, "Hirshfeld_spin": 0.8}, {"part": "F", "count": 2, "distances_Å": {"Ta–F": 1.912}, "Hirshfeld_charge_e": -0.28, "Hirshfeld_spin": 0.04}, {"part": "F", "count": 1, "distances_Å": {"Ta–F": 1.892}, "Hirshfeld_charge_e": -0.26, "Hirshfeld_spin": 0.0}, {"part": "Cl", "count": 2, "distances_Å": {"Ta–Cl": 2.432}, "Hirshfeld_charge_e": -0.38, "Hirshfeld_spin": 0.06}], "angles_degrees": {"Cl–Ta–Cl": [177], "Cl–Ta–F": [88, 91], "F–Ta–F": [104, 127, 128]}, "zero_point_energy_eV": 0.21, "harmonic_wavenumbers_cm⁻¹": "45 94 108 127 177 197 232 304 310 536 628 635", "atoms_Å": "Ta 0.000 0.000 0.000; F 0.845 1.412 -0.974; F 0.752 0.113 1.756; F -1.290 -1.238 -0.617; Cl 1.729 -1.564 -0.692; Cl -1.825 1.472 0.646"}}], "run_times": ["ωB97X-D3(BJ) relaxations of a neutral species, with its vibrations, and its single points in four functionals and with spin–orbit coupling, and its ions at that structure, its Hartree–Fock orbitals and its dipole in small fields, in PySCF, 3 runs (5 to 6 atoms): 573 to 802 s each on 8 vCPUs (AMD EPYC, Intel Xeon).", "CCSD(T) in a quadruple-zeta basis, in PySCF, 6 runs (6 atoms): 393 to 2,794 s each on 32 vCPUs (AMD EPYC).", "search over the ions' shapes, conformers and spins, with the learned potential OrbMol-v2, 3 runs (5 to 6 atoms): 18 to 29 s each on 4 vCPUs (AMD EPYC).", "ωB97X-D3(BJ) relaxations of a cation, with its vibrations, and its single points in four functionals and with spin–orbit coupling, in PySCF, 3 runs (5 to 6 atoms): 272 to 1,167 s each on 8 vCPUs (AMD EPYC).", "ωB97X-D3(BJ) relaxations of an anion, with its vibrations, and its single points in four functionals and with spin–orbit coupling, in PySCF, 3 runs (5 to 6 atoms): 896 to 1,594 s each on 8 vCPUs (AMD EPYC, Intel Xeon).", "CCSD(T) in a quadruple-zeta basis, in PySCF, 12 runs (5 atoms): 174 to 1,338 s each on 16 vCPUs (AMD EPYC, Intel Xeon).", "ωB97X-D3(BJ) relaxations of a neutral species, with its vibrations, and its single points in four functionals and with spin–orbit coupling, and its ions at that structure, its Hartree–Fock orbitals and its dipole in small fields, in PySCF, 2 runs (1 atoms): 14 to 20 s each on 4 vCPUs (AMD EPYC).", "CCSD(T) in a quadruple-zeta basis, in PySCF, 6 runs (1 atoms): 6 to 10 s each on 4 vCPUs (AMD EPYC).", "ωB97X-D3(BJ) relaxations of a cation, with its vibrations, and its single points in four functionals and with spin–orbit coupling, in PySCF, 2 runs (1 atoms): 10 to 14 s each on 4 vCPUs (AMD EPYC).", "ωB97X-D3(BJ) relaxations of an anion, with its vibrations, and its single points in four functionals and with spin–orbit coupling, in PySCF, 2 runs (1 atoms): 13 s each on 4 vCPUs (AMD EPYC)."]}